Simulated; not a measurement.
{"fragment": "MoF3", "formula": "MoF3", "face": "tetragonal MoSi₂(110)", "about": "Part of a network of reactions for the thermal atomic layer deposition of MoSi2 on itself. The slab was cut from the crystal at rev-vdW-DF2's lattice (a = 3.215, c = 7.867 Å), and is 6.8 Å thick, with its lowest 50% of atoms held and Mo and Si outermost. In rev-vdW-DF2 its surface energy is 8% above that of the lowest face that was tried, (112), at chemical potentials midway between those of the film's equilibria with its two neighbouring solids. In rev-vdW-DF2's tests of this slab with Cl, CO and an adatom, a finer k-mesh than the energies' moved an energy of adsorption by up to 0.005 eV (0.2%), a wider cell (where the site was the same) by 0.007 eV (0.3%), and more held layers by 0.04 eV (2.1%), where the percentages are of those energies' mean size. The film is taken to be this form of the crystal, though it may grow in another, or be amorphous.", "method": "Plane-wave PAW DFT. rev-vdW-DF2 made the structures and vibrations, from starts that learned potentials proposed, and r²SCAN+rVV10, optB88-vdW and RPBE are single points on those structures. optB88-vdW is close kin to rev-vdW-DF2, so their agreement shows little, and RPBE has no dispersion, so it binds large fragments too weakly. A star marks what is adsorbed. Each fragment is alone in its cell on a clean face, where a film that grows is crowded and rough. Energies are electronic, with no zero-point energy unless they say so. The slab is Mo28Si56, with its lowest 42 atoms held, in a cell of 1.25 nm² by 25 Å, with a dipole correction. Its k-mesh is 2×2 shifted for structures and 3×3 for energies, which are extrapolated from a Gaussian smearing of 0.2 eV. Each energy had a search for lower electronic states. rev-vdW-DF2's also tested for a magnet, and the other methods have spin only where it found one. Free molecules and solids were relaxed in rev-vdW-DF2 too, in cells and meshes of their own, and each method has one cutoff for them and the slab. Atoms count as bonded within 1.22 times the sum of their covalent radii plus 0.1 Å, and hollows of different stacking aren't told apart. Wavenumbers are with the slab held still, so by the reduced mass the stretch of a bond to one of its atoms is too low, by up to about half where that atom is much the lighter.", "search": "The learned potential PET-MAD relaxed 112 starts, which were made by docking it at random sites. It then tried 64 changes to the lowest. Another learned potential relaxed 144 more starts. DFT relaxed 2 of the proposed structures.", "known_errors": ["Against 9 binding energies of H, O and small molecules on Ru, Rh and Ir, derived from measurements, the mean absolute error was 0.33 eV (29% of the mean size) in rev-vdW-DF2, 0.49 (43%) in r²SCAN+rVV10, 0.33 (29%) in optB88-vdW and 0.29 (25%) in RPBE. In rev-vdW-DF2, all of them were too strong. RPBE's error is mostly that of NH₃ and two alkanes, which it binds too weakly or not at all. In rev-vdW-DF2, 7 differences between them of over 0.2 eV (0.61 on average) were 25% off, and 100% had the right sign. So rev-vdW-DF2 missed our pass mark (0.2 eV and 25%, with differences under 50% off and 85% right in sign). Trends between faces are barely tested. No measured case had a halogen, a precursor or a large ligand, or was on Mo or a compound.", "In all 26 whole reactions that were checked against tabulated enthalpies (of metal halides, carbonyls and RuO₄), all four methods put the way from the gaseous precursor to the film too far uphill, by a mean 1.6 to 1.9 eV a molecule (47% to 57% of the mean size). Their spread doesn't show this error, and how it's shared among the steps is unknown.", "A random 75 early fragments were searched again, about three times as hard and from another seed. In rev-vdW-DF2 that found a state over 0.1 eV lower (3% of a mean formation energy) in 6 of them, by at most 0.8 eV. The larger ones among them had had about 50 to 65 starts on PET-MAD, where later ones have 112."], "first_starts_that_became_something_else_on_PET-MAD": {"MoF2* + F*": 11}, "adsorption_energy_eV": {"reaction": "MoF3(g) → MoF3*", "unpaired_electrons_in_the_gas": 3, "rev-vdW-DF2": -4.01, "r²SCAN+rVV10": -4.1, "optB88-vdW": -4.0, "RPBE": -2.77, "range": "1.33 eV, 36% of their mean size (0.10 eV without RPBE)", "signs": "agree"}, "formation_energy_eV": {"reaction": "Mo(solid) + 3 HF(g) → MoF3* + 1.5 H2(g)", "rev-vdW-DF2": -2.5, "r²SCAN+rVV10": -2.97, "optB88-vdW": -2.83, "RPBE": -1.82, "range": "1.15 eV, 45% of their mean size (0.47 eV without RPBE)", "signs": "agree"}, "desorption": {"about": "Whole, by detailed balance with an ideal gas, assuming that every collision sticks with no barrier, on 15 sites a nm². It may react sooner. The adsorbate's atoms vibrate harmonically on a rigid slab, with imaginary modes and those under 50 cm⁻¹ raised to that, which understates the entropy of what is loosely bound.", "°C": [200, 300, 400], "rev-vdW-DF2_zero_point_change_on_adsorbing_eV": 0.03, "free_energy_of_adsorption_at_10_Pa_eV": {"rev-vdW-DF2": [-2.62, -2.34, -2.07], "r²SCAN+rVV10": [-2.71, -2.43, -2.16], "optB88-vdW": [-2.61, -2.33, -2.06], "RPBE": [-1.38, -1.1, -0.83]}, "log10_rate_constant_per_s": {"rev-vdW-DF2": [-24.1, -16.8, -11.7], "r²SCAN+rVV10": [-25.1, -17.6, -12.4], "optB88-vdW": [-24.0, -16.7, -11.7], "RPBE": [-10.9, -5.9, -2.5], "range": [14.2, 11.7, 9.9], "range_without_RPBE": [1.1, 0.9, 0.7]}}, "in_rev-vdW-DF2": {"bonded": "Mo to 2 Mo and 2 Si; F to 1 Mo (×2)", "bonds_to_the_slab_Å": {"Mo1–Si(s)": [2.38, 2.39], "Mo1–Mo(s)": [2.94, 2.94], "F2–Mo(s)": [2.15], "F4–Mo(s)": [2.15]}, "own_bonds_Å": {"Mo1–F2": 2.04, "Mo1–F3": 1.91, "Mo1–F4": 2.04}, "bader_charge_e": -0.79, "bader_charges_e": {"Mo1": 1.19, "F2": -0.68, "F3": -0.63, "F4": -0.68}, "work_function_eV": {"clean": 4.45, "with_it": 5.45}, "d_band_centre_of_the_bonded_atoms_when_clean_eV": -0.11, "moment_of_the_cell_μB": 0.64, "largest_move_of_a_slab_atom_Å": 0.21, "wavenumbers_cm-1": "42 72 93 109 174 196 220 295 333 435 466 600", "poses_and_their_eV_above_it_on_the_structures_mesh": [["Mo to 2 Mo and 2 Si; F to 1 Mo (×2)", 0.0], ["Mo to 2 Mo and 2 Si; F to 1 Mo (×2)", 0.17]], "structure_Å": "Mo1 0.00 0.00 1.89; F2 -1.92 -0.63 2.13; F3 -0.01 0.01 3.80; F4 1.93 0.61 2.13; Si(s) -0.48 1.44 0.06; Si(s) 0.48 -1.44 0.05; Mo(s) 2.11 0.76 -0.01; Mo(s) -2.10 -0.76 -0.01"}, "run_times": ["a search for a fragment's poses with the learned potential PET-MAD (88 atoms): 753 s on 16 vCPUs (Intel Xeon).", "relaxations with a learned potential, and not DFT (88 atoms): 18 s on one shared H100.", "rev-vdW-DF2 relaxation of a slab, 3 runs (84 to 88 atoms): 23 to 440 s each on 16 vCPUs (AMD EPYC).", "rev-vdW-DF2 single point on a slab, with a search for lower electronic states, 3 runs (84 to 88 atoms): 23 to 320 s each on 16 vCPUs (AMD EPYC, Intel Xeon).", "r²SCAN+rVV10 single point on a slab, with a search for lower electronic states, 2 runs (84 to 88 atoms): 89 to 527 s each on 16 vCPUs (AMD EPYC).", "optB88-vdW single point on a slab, with a search for lower electronic states, 2 runs (84 to 88 atoms): 34 to 165 s each on 16 vCPUs (AMD EPYC).", "RPBE single point on a slab, with a search for lower electronic states, 2 runs (84 to 88 atoms): 37 to 220 s each on 16 vCPUs (AMD EPYC).", "rev-vdW-DF2 force constants of an adsorbate by finite differences in the DFT code (88 atoms): 973 s on 16 vCPUs (AMD EPYC)."]}